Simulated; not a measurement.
{"formula": "LiLa2NbO6", "space_group": "P2_1/c", "property": "orbital make-up of the electronic states", "method": {"name": "r²SCAN, with Löwdin's projections of the states", "program": "our DFT code", "known_error": "In our tests on 61 crystals, our DFT code and VASP agreed within 0.05 eV on a centre and 1 point on a share nine times in ten, but another choice of orbitals often changes a share by 10 to 60% of itself, and typically moves a centre by 0.1 eV, or by 0.3 for an early metal's d and 0.7 for a metal's p."}, "notes": ["Our DFT code projects the states on free atoms' orbitals, made orthogonal by Löwdin's method, and our own script averages over energy, so counts and shares are approximate.", "A shell's centre is the mean energy of the middle 80% of its filled states, over all its element's atoms, and its marks are the means around their 10% and 90% points. Its count includes its share of the bonds, so a formally empty shell has one too.", "What a shell has below the lowest energy that is counted, as in the 2s bands of N, O and F, is left out, so its count can be short.", "Energies are from the valence-band top, and states are counted down to −12 eV. A shell may have gaps between its marks, so its centre is a mean and needn't be a level. Weight in a distant band can pull a mark far out, and the centre too.", "The shares of the highest filled and the lowest empty state are means over any states that are degenerate with them. Those within 0.3 eV can differ, since a flatter band nearby can outweigh that state.", "The rest of the states lies in shells that aren't named, such as most elements' outer s, or in no orbital, as between the atoms. Most metals' empty p shells aren't projected on, so their neighbours' counts and shares take in part of that weight.", "The d shell of La is wide enough to take in part of the neighbours' states, so its weight in the filled states can be too high.", "The f shell of La is empty in the free atom, so its count is mixed in from other states, and its weight in the filled states depends much on the projection.", "r²SCAN puts the empty f levels of La too low, so their share of the lowest empty states can be too high.", "The remaining notes are on the crystal's structure and ground state.", "In a wide-gap oxide of Ti, V, Nb, Ta, Mo or W, the gap in r²SCAN is typically 0 to 15% below the measured edge of absorption, by our tests."], "structure": {"cell": {"a": 5.62, "b": 5.776, "c": 9.712, "beta": 125.07}, "sites": [["Li", "2a", 0, 0, 0], ["La", "4e", 0.238, 0.0509, 0.7482], ["Nb", "2d", 0.5, 0, 0.5], ["O", "4e", 0.1677, 0.1901, 0.454], ["O", "4e", 0.2603, 0.7156, 0.4482], ["O", "4e", 0.3531, 0.0311, 0.2596]], "relaxed_in": "r²SCAN", "starting_structure": "a calculated one from the Open Quantum Materials Database"}, "values": {"filled_shells": {"La 5d": {"electrons_per_atom": 1.1, "centre_eV": -2.23, "lower_mark_eV": -3.5, "upper_mark_eV": -0.8}, "La 4f": {"electrons_per_atom": 0.2, "centre_eV": -1.26, "lower_mark_eV": -2.9, "upper_mark_eV": -0.3}, "Nb 4d": {"electrons_per_atom": 2.5, "centre_eV": -3.18, "lower_mark_eV": -3.7, "upper_mark_eV": -2.2}, "O 2p": {"electrons_per_atom": 4.8, "centre_eV": -1.6, "lower_mark_eV": -3.4, "upper_mark_eV": -0.3}}, "shares_within_0.3_eV_of_the_valence_band_top_percent": {"O 2p": 93, "La 5d": 2, "La 4f": 1, "the rest": 3}, "shares_within_0.3_eV_of_the_conduction_band_bottom_percent": {"Nb 4d": 54, "O 2p": 18, "La 4f": 13, "La 5d": 11, "the rest": 4}, "shares_of_the_highest_filled_state_percent": {"O 2p": 94, "La 5d": 2, "La 4f": 1, "the rest": 3}, "shares_of_the_lowest_empty_state_percent": {"Nb 4d": 55, "La 4f": 16, "O 2p": 16, "La 5d": 8, "the rest": 5}}, "ground_state": {"method": "r²SCAN", "program": "our DFT code", "energy_above_hull_meV_per_atom": 5, "magnetic_order": "none"}, "run_times": {"this_property": ["Our DFT code, r²SCAN single point with density of states (20 atoms, 100 k-points, 700-point k-mesh for the density of states): 43 s on 16 vCPUs (AMD EPYC)."]}}